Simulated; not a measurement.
{"formula": "Sb3Te2S2", "space_group": "C2/m", "property": "plasma frequency and Fermi velocity", "method": {"name": "r²SCAN+rVV10", "program": "The DFT code and BoltzTraP2 26.3.1", "known_error": "In our tests on 28 metals, its plasma frequencies missed the measured ones by 13% in the median and were mostly too high, most of all in the magnets Fe and FeSn, at 1.7 and 2.6 times the measured."}, "notes": ["BoltzTraP2 interpolated the bands from 2130 irreducible k-points. The sums over the Fermi surface are at 300 K, without spin–orbit coupling. The plasma frequency is Drude's, unscreened. All electrons are taken to have one mean free path λ, which isn't calculated. Correlations that make electrons heavier are left out."], "values": {"plasma_frequency_eV": 3.84, "rms_fermi_velocity_1e5_m_per_s": 8.21, "resistivity_times_mean_free_path_1e-16_ohm_m2": 29.8, "lowest_plasma_frequency_eV": 1.51, "highest_plasma_frequency_eV": 5.47, "resistivity_times_mean_free_path_along_best_axis_1e-16_ohm_m2": 15.8, "resistivity_times_mean_free_path_along_worst_axis_1e-16_ohm_m2": 128}, "structure": {"cell": {"a": 14.147, "b": 4.415, "c": 6.873, "beta": 106.41}, "sites": [["Sb", "2a", 0, 0, 0], ["Sb", "4i", 0.2545, 0, 0.7504], ["Te", "4i", 0.3935, 0, 0.1741], ["S", "4i", 0.1521, 0, 0.3395]], "relaxed_in": "r²SCAN+rVV10", "starting_structure": "a calculated one from the Alexandria database"}, "ground_state": {"method": "r²SCAN+rVV10", "program": "dft", "energy_above_hull_meV_per_atom": 119, "magnetic_order": "none"}, "notes_on_the_results": {"notes": ["The plasma frequency is 5.47 eV along b, 3.47 at 8° from a and 1.51 at 8° from the normal to the ab plane, with a root mean square of 3.84. On their own k-mesh, these sums have 0.25 states per eV and atom at the Fermi level.", "The resistivity times λ is 15.8 × 10⁻¹⁶ Ω m² along b, 33.7 at 7° from a and 128 at 7° from the normal to the ab plane, with a harmonic mean of 29.8."]}, "run_times": {"this_property": ["r²SCAN+rVV10 single point with band energies, 7 runs (7 atoms, 225 k-points): from 7 s (bands at 109 k-points) to 44 s (bands at 2,130 k-points) on 16 vCPUs (AMD EPYC), summing to 2.2 min.", "BoltzTraP2, band interpolation and Boltzmann transport, 4 runs (7 atoms, 3 bands): from 3 s (109 irreducible k-points) to 23 s (2,130 irreducible k-points) on 4 vCPUs (AMD EPYC), summing to 35 s.", "Together these used 38 vCPU-minutes."]}}